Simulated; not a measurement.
{"formula": "ZrS2Cl2", "space_group": "C2/m", "property": "effective masses", "method": {"name": "r²SCAN+rVV10 without spin–orbit coupling or phonons, as the bare bands' conductivity masses, averaged over each edge's carriers at 300 K", "program": "The DFT code and BoltzTraP2 26.3.1", "known_error": "In our tests against HSE06 with spin–orbit coupling, r²SCAN's mean masses were 8% off for the electrons of 12 semiconductors and 13% off for the holes of nine, which were mostly too light."}, "notes": ["The layers lie in the ab plane.", "A carrier's mass is the harmonic mean over directions.", "The distance to the next band is the least at one k-point, among the states within 0.1 eV of the edge.", "Coordinates of k are in the reciprocal axes of the conventional cell.", "The remaining notes are on the crystal's structure and ground state.", "The gap in r²SCAN+rVV10 is typically 20 to 30% too narrow, by our tests."], "values": {"electron_mass_mₑ": 2.9, "electron_masses_by_direction_mₑ": {"along [101]": 1.1, "along b": 9.7, "along [10−1]": 16}, "electron_mass_within_layers_mₑ": 4.7, "electron_density_of_states_mass_mₑ": 7.1, "effective_density_of_conduction_states_at_300_K_per_cm3": 4.7e+20, "conduction_bottom_at": "near k = (0.56, 0, −0.6)", "distance_to_the_next_conduction_band_eV": 0.61, "hole_mass_mₑ": 2.3, "hole_masses_by_direction_mₑ": {"at 2° from [101]": 0.89, "along [10−1]": 6.9, "along b": 48}, "hole_mass_within_layers_mₑ": 4.2, "hole_density_of_states_mass_mₑ": 8.0, "effective_density_of_valence_states_at_300_K_per_cm3": 5.7e+20, "valence_top_at": "near k = (0.41, 0, −0.44)", "distance_to_the_next_valence_band_eV": 0.62}, "structure": {"cell": {"a": 6.387, "b": 11.893, "c": 6.611, "beta": 111.53}, "sites": [["Zr", "4g", 0, 0.1439, 0], ["S", "4i", 0.1453, 0, 0.3236], ["S", "4i", 0.3296, 0, 0.125], ["Cl", "8j", 0.2734, 0.2883, 0.242]], "relaxed_in": "r²SCAN+rVV10", "starting_structure": "a calculated one from the Alexandria database"}, "ground_state": {"method": "r²SCAN+rVV10", "program": "dft", "energy_above_hull_meV_per_atom": 0, "magnetic_order": "none"}, "notes_on_the_results": {"notes": ["The valence band comes within 0.02 eV of its top at a point near k = (0.56, 0, −0.6) too."]}, "run_times": {"this_property": ["r²SCAN+rVV10 single point with band energies, 5 runs (10 atoms, 40 k-points): from 7 s (bands at 320 k-points) to 11 s (bands at 257 k-points) on 16 vCPUs, summing to 46 s.", "r²SCAN+rVV10 single point with band energies (10 atoms, 40 k-points, bands at 2 k-points): 7 s on 4 vCPUs (Intel Xeon).", "BoltzTraP2, band interpolation and Boltzmann transport (10 atoms, 2 bands, 569 irreducible k-points): 5 s on 4 vCPUs (Intel Xeon).", "Together these used 13 vCPU-minutes."]}}